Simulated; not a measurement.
{"formula": "NaCeMo2O8", "space_group": "I-4", "property": "band gap", "method": {"name": "HSE06, without phonons or spin–orbit coupling", "program": "dft", "known_error": "We have no test on such magnets, and in our tests on 44 magnetic insulators of 3d metals HSE06 missed the measured gap by 0.7 eV on average."}, "notes": ["Coordinates of k are in the reciprocal axes of the conventional cell.", "The remaining notes are on the crystal's structure and ground state.", "r²SCAN+U can choose the wrong magnetic order, or give one to a crystal that really has none."], "caution": "The crystal's structure or ground state is in some doubt; see the notes after the results.", "structure": {"cell": {"a": 5.317, "c": 11.545}, "sites": [["Na", "2a", 0, 0, 0], ["Ce", "2c", 0, 0.5, 0.25], ["Mo", "2b", 0, 0, 0.5], ["Mo", "2d", 0, 0.5, 0.75], ["O", "8g", 0.1437, 0.2362, 0.4137], ["O", "8g", 0.1501, 0.7397, 0.832]], "relaxed_in": "r²SCAN+U (U = 1 eV on Ce and 2.7 eV on Mo)", "starting_structure": "a calculated one from the Materials Project"}, "values": {"band_gap_eV": 2.81, "gap_type": "direct", "valence_top_at": "zone-boundary point k = (0, 0, 1)", "conduction_bottom_at": "zone-boundary point k = (0, 0, 1)", "least_direct_gap_eV": 2.81, "sizes_of_the_largest_moments_within_atomic_spheres_μB": {"Ce": 0.95}}, "ground_state": {"method": "r²SCAN+U", "program": "dft", "energy_above_hull_meV_per_atom": 0, "band_gap_eV": 1.3, "magnetic_order": "ferromagnetic", "kind_of_order_is_decided_in_this_method": false}, "notes_on_the_results": {"notes": ["Both edges belong to the majority spin.", "The remaining notes are on the crystal's structure and ground state.", "The magnetic order is undecided, since the lowest states are too close to rank with confidence."]}, "run_times": {"this_property": ["HSE06 single point with band energies (12 atoms, 4×4×4 k-mesh, bands at 1 k-point, spin-polarised): 5.2 min on 16 vCPUs (Intel Xeon)."]}}